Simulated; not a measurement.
{"formula": "Co3CrO8", "space_group": "C2/m", "property": "effective masses", "method": {"name": "r²SCAN+U+rVV10 without spin–orbit coupling or phonons, as the bare bands' conductivity masses, averaged over each edge's carriers at 300 K", "program": "The DFT code and BoltzTraP2 26.3.1"}, "notes": ["A carrier's mass is the harmonic mean over directions.", "The distance to the next band is the least at one k-point, among the states within 0.1 eV of the edge.", "A density-of-states mass is that of one band with both spins which would hold as many carriers.", "The moments are held in their order, which a real crystal may have lost at 300 K. Another order, even of nearly the same energy, can halve or double a heavy mass.", "These masses can depend strongly on the U, and with the same U two codes differed by a quarter in one of our tests. Real carriers in such a crystal may hop as small polarons, which are left out.", "Coordinates of k are in the reciprocal axes of the conventional cell.", "The remaining notes are on the crystal's structure and ground state.", "In our tests on oxides, the gap in r²SCAN with a U missed measured ones by 0.5 eV on average, and was about as often too wide as too narrow.", "r²SCAN+U+rVV10 can choose the wrong magnetic order, or give one to a crystal that really has none.", "With a U, an order of the d orbitals can distort a crystal far more than it really does."], "caution": "Some of these results are doubtful; see the notes after them.", "values": {"electron_mass_mₑ": 3.6, "electron_masses_by_direction_mₑ": {"along b": 1.3, "at 3° from the normal to the ab plane": 15, "at 3° from a": 33}, "electron_mass_within_layers_mₑ": 2.5, "electron_density_of_states_mass_mₑ": 4.6, "effective_density_of_conduction_states_at_300_K_per_cm3": 2.5e+20, "conduction_bottom_at": "Γ", "distance_to_the_next_conduction_band_of_its_spin_eV": 0.57, "distance_to_the_conduction_bottom_of_the_other_spin_eV": 0.57, "hole_mass_mₑ": 2.3, "hole_masses_by_direction_mₑ": {"at 27° from [101]": 1.3, "along b": 2.5, "at 8° from [10−1]": 8.9}, "hole_mass_within_layers_mₑ": 1.7, "hole_density_of_states_mass_mₑ": 5.7, "effective_density_of_valence_states_at_300_K_per_cm3": 3.4e+20, "valence_top_at": "near k = (0.29, 0.68, −0.25)", "distance_to_the_next_valence_band_of_its_spin_eV": 0.04, "distance_to_the_valence_top_of_the_other_spin_eV": 0.33}, "structure": {"cell": {"a": 9.405, "b": 5.593, "c": 5.449, "beta": 122.42}, "sites": [["Co", "2a", 0, 0, 0], ["Co", "4f", 0.25, 0.25, 0.5], ["Cr", "2b", 0, 0.5, 0], ["O", "4i", 0.2352, 0, 0.2563], ["O", "4i", 0.2586, 0, 0.7323], ["O", "8j", 0.0153, 0.2477, 0.2436]], "relaxed_in": "r²SCAN+U+rVV10 (U = 2.3 eV on Co and 1 eV on Cr)", "starting_structure": "a calculated one from the Alexandria database"}, "ground_state": {"method": "r²SCAN+U+rVV10", "program": "dft", "energy_above_hull_meV_per_atom": 237, "magnetic_order": "ferrimagnetic", "kind_of_order_is_decided_in_this_method": false}, "notes_on_the_results": {"notes": ["HSE06 puts the conduction bottom at zone-boundary point k = (1, 0, −0.5), so the electrons' masses may differ from these.", "HSE06 puts the valence top near k = (0, 0.4, 0), so the holes' masses may differ from these.", "The gap of these bands, 0.59 eV, is well under HSE06's, 1.94, but HSE06 can overstate the gaps of such compounds, so either may be the nearer.", "The real crystal may be a metal, without these band edges.", "The remaining notes are on the crystal's structure and ground state.", "The crystal's relaxation began in space group R-3m with 12 atoms in the primitive cell, and didn't keep that symmetry.", "Another structure of this formula, one from the Materials Project in space group P6_3mc, lies 46 meV per atom below the crystal.", "The magnetic order is undecided, since the lowest states are too close to rank with confidence.", "The gap depends on the order: in r²SCAN+U+rVV10 and on the same k-points, another state, with opposed spins and no net moment, has a gap that is 0.06 eV wider."], "on_the_method": {"known_error": "We have no test on magnets or on bands as narrow as its electrons', whose masses depend strongly on the functional and the U, and whose real carriers often hop as small polarons."}}, "run_times": {"this_property": ["r²SCAN+U+rVV10 single point with band energies, 6 runs (12 atoms, 400 k-points, spin-polarised): from 11 s (bands at 1 k-point) to 35 s (bands at 320 k-points) on 16 vCPUs (AMD EPYC), summing to 2.1 min.", "BoltzTraP2, band interpolation and Boltzmann transport (12 atoms, 6 bands, 670 irreducible k-points): 11 s on 4 vCPUs (AMD EPYC).", "Together these used 35 vCPU-minutes."]}}